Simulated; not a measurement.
{"formula": "CsH", "space_group": "Fm-3m", "property": "lattice thermal conductivity", "of": {"temperature_K": 600}, "method": {"name": "the phonons' Boltzmann equation with three-phonon, four-phonon and isotope scattering, and wave-like tunnelling between branches, on forces from r²SCAN+rVV10", "program": "The DFT code, phono3py 4.13 and FourPhonon 1.3, with our own scripts for the force constants", "known_error": "In our tests near 300 K, some in PBEsol, crystals that were too anharmonic for this method or had imaginary modes came out at 0.3 to 4 times the measured value."}, "notes": ["Wavevectors q are in the reciprocal axes of the conventional cell.", "The remaining notes are on the crystal's structure and ground state.", "A real form can lie above another if it is made at high pressure or temperature. DFT can also misrank two forms, as r²SCAN puts rutile above anatase, and hcp Co above bcc.", "The gap in r²SCAN+rVV10 is typically 20 to 30% too narrow, by our tests."], "caution": "Some of these results are doubtful; see the notes after them.", "values": {"conductivity_W_per_m_K": null}, "structure": {"cell": {"a": 6.288}, "sites": [["Cs", "4a", 0, 0, 0], ["H", "4b", 0.5, 0.5, 0.5]], "relaxed_in": "r²SCAN+rVV10", "starting_structure": "a measured one from the Crystallography Open Database"}, "ground_state": {"method": "r²SCAN+rVV10", "program": "dft", "energy_above_hull_meV_per_atom": 6, "magnetic_order": "none"}, "notes_on_the_results": {"notes": ["The conductivity isn't settled, since in displacements as large as thermal motion's at 600 K the cubic forces are 43.6% of the harmonic ones, and we trust force constants of the lattice at rest only up to 30%. The fitted force constants give no imaginary phonon.", "Its phonons' widths are on average 39.2% of their frequencies, counting none as over 100%, where we trust this perturbation theory only up to 8%. The solution itself came to 0.75 W/(m K), as a mean over directions. That and the figures below may be far off, and count as no values. In our tests, crystals that were too anharmonic mostly came out at 0.4 to 0.9 times their measured conductivities, but CuI at 4 times. The force constants were fitted to the forces in 72 randomly displaced supercells, with Born charges found by perturbation theory with r²SCAN.", "The heat capacity is 1.24 MJ/(m³ K). In displacements as large as classical thermal motion's, the cubic forces are 44% of the harmonic ones. The strongest bonds set that figure, which says little of a loosely held atom. Over all the modes, most of which carry little heat, the phonons' widths are on average 39.2% of their frequencies. Four-phonon collisions make 37% of the scattering of those that carry the heat.", "Half of the heat is carried by phonons below 34 cm⁻¹, and nine tenths below 500, in a spectrum that reaches 728 and whose widest gap runs from 64 to 438. Half is carried by free paths of over 4.1 nm, in modes that hold 7.0% of the heat capacity. Half is carried by phonons that are faster than 1.1 km/s, and half by those that live longer than 3.2 ps. These medians follow whichever modes still carry the heat, so more scattering can raise them.", "By frequency, in steps of 100 cm⁻¹ from zero, the shares of the heat are 89, 0, 0, 0, 1, 3 and 6%, with 1% above 700. By branch, counted from the lowest at each wavevector, they are 37, 33, 19, 1, 1 and 9%.", "These are the 8 modes with the largest shares of the heat on this mesh of 9,261 wavevectors, each with its number of equivalent wavevectors, its frequency, speed and lifetime, and their joint share: branch 3 at q = (1/21, 1/21, 1/21), ×8, 9 cm⁻¹, 2.1 km/s, 15 ps, 1.4%; branch 1 at q = (2/21, 2/21, 0), ×12, 8 cm⁻¹, 1.1 km/s, 52 ps, 1.3%; branch 2 at q = (1/7, 1/21, 1/21), ×24, 11 cm⁻¹, 1.7 km/s, 11 ps, 1.3%; branch 1 at q = (2/21, 0, 0), ×6, 5 cm⁻¹, 1.0 km/s, 74 ps, 1.1%; branch 2 at q = (2/21, 0, 0), ×6, 5 cm⁻¹, 1.0 km/s, 74 ps, 1.1%; branch 1 at q = (4/21, 2/21, 0), ×24, 12 cm⁻¹, 1.0 km/s, 28 ps, 1.1%; branch 1 at q = (1/7, 1/21, 1/21), ×24, 10 cm⁻¹, 1.4 km/s, 11 ps, 0.9%; branch 1 at q = (1/3, 5/21, 1/21), ×48, 24 cm⁻¹, 1.1 km/s, 8.8 ps, 0.8%. The modes nearest Γ also stand for the longer waves that the mesh misses, so their shares, and those of the lowest frequencies, depend on the mesh. The four-phonon rates are sampled at random, so the lifetime and share of a mode that is scattered mostly that way can be far off.", "It would be 108% higher without four-phonon scattering, the same with one isotope of each element, and 2% lower by relaxation times, which treat every collision as resisting the flow. The rise without four-phonon scattering is more than those collisions' share suggests, partly since it rests on modes with little other scattering, which are sampled coarsely. Tunnelling between modes gives 29% of it, or 0.22 W/(m K), which is left out of the shares of the heat above. Our own correction for the longest sound waves, which phono3py's mesh samples poorly, gives 2% of the conductivity. In grains of 100 nm, whose walls scatter every phonon, it is 0.72 W/(m K), or 96% as much. That includes 0.22 W/(m K) of tunnelling, which was calculated again with the walls' scattering added to the modes' widths. Of the heat in those grains, tunnelling aside, half is carried below 34 cm⁻¹ and nine tenths below 512, and the lowest three branches carry 89%. Tunnelling isn't calculated again for the mean values without four-phonon scattering and with one isotope of each element, but is held at 0.22 W/(m K).", "By the fitted force constants, the lowest optical mode at Γ is 438 cm⁻¹, with 99% of its kinetic energy on H; and the lowest mode of the waves that double the cell, at X, is 29 cm⁻¹, moving the atoms mostly across the wavevector, with 99% of its kinetic energy on Cs. Under 40 cm⁻¹ the fit can be off by tens of cm⁻¹, and can hide a weak instability. A mode can be low because its atoms are heavy, so these shares needn't show which atom is held most loosely.", "At 600 K its phonons are strongly damped. Heat then also shifts their frequencies, which is left out, and can change the value by a third or more. Hydrogen's zero-point motion is large, and its effect on the force constants is left out. In our test, r²SCAN gave LiH 1.5 times its measured conductivity, and NaH 3 times a pressed pellet's.", "A separate calculation of its harmonic spectrum, by frozen waves, found no imaginary mode at its own wavevectors.", "The remaining notes are on the crystal's structure and ground state.", "The crystal lies 6 meV per atom above another structure of this formula, one from the Materials Project in space group Pm-3m."]}, "run_times": {"this_property": ["Drawing of randomly displaced supercells: 1 s on 4 vCPUs (AMD EPYC).", "r²SCAN+rVV10 single point, 48 runs: from 5 s (30 atoms, 2×2×2 k-mesh) to 13 s (30 atoms, 3×3×3 k-mesh) on 16 vCPUs, summing to 6.1 min.", "r²SCAN+rVV10 single point, 28 runs: from 8 s (16 atoms, 12 k-points) to 17 s (22 atoms, 12 k-points) on 4 vCPUs (AMD EPYC), summing to 5.8 min.", "r²SCAN DFPT permittivity and Born charges with their ground state (2 atoms, 6×6×6 k-mesh, further k-points of its own for the field's response): 11 s on 4 vCPUs (AMD EPYC).", "phono3py and FourPhonon, phonon Boltzmann transport with three-phonon scattering and randomly sampled four-phonon processes, after a fit of force constants to given forces (2 atoms, 9,261 three-phonon q-points): 83 s on 16 vCPUs (Intel Xeon).", "Together these used 2.4 vCPU-hours."]}}